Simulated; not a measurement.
{"formula": "RuSbAs", "space_group": "Pmn2_1", "property": "electronic permittivity and Born charges", "method": {"name": "HSE06 perturbation theory, with the ions held, on the structure from r²SCAN", "program": "dft", "known_error": "In our tests of HSE06 on 19 crystals without moments, the electronic permittivity was typically 2% from the measured one, and at worst 35% too low."}, "notes": ["The indices and the reflectance, at normal incidence, hold well below the gap and above the vibrations, and the polarisability is by Clausius and Mossotti's relation. A single permittivity is a mean over directions, and the single index and the reflectance follow from the mean electronic permittivity. The principal indices are listed lowest first, and the birefringence is their spread.", "Tensors have x along a and y in the plane of a and b, and a Born tensor is that of the atom at its site's listed position, with a row for each direction of the field.", "The structure's stability wasn't tested in HSE06.", "The values leave out spin–orbit coupling."], "caution": "Some of these results are doubtful; see the notes after them.", "structure": {"cell": {"a": 3.114, "b": 6.466, "c": 5.705}, "sites": [["Ru", "2a", 0, 0.2333, 0], ["Sb", "2a", 0, 0.616, 0.1622], ["As", "2a", 0, 0.8903, 0.8082]], "relaxed_in": "r²SCAN", "starting_structure": "a calculated one from the Open Quantum Materials Database"}, "values": {"electronic_permittivity": 18.0, "refractive_index": 4.25, "principal_refractive_indices": [3.922, 4.272, 4.526], "birefringence": 0.604, "reflectance_below_the_gap": 0.383, "electronic_polarisability_Å3_per_formula_unit": 11.7, "electronic_permittivity_tensor": [[15.4, 0, 0], [0, 20.5, 0], [0, 0, 18.3]], "born_charges_e": [{"site": "Ru", "mean": -5.95, "tensor": [[-6.9, 0, 0], [0, -4.99, 0.97], [0, 0.63, -5.98]]}, {"site": "Sb", "mean": 3.0, "tensor": [[3.58, 0, 0], [0, 2.3, -0.07], [0, 0.19, 3.12]]}, {"site": "As", "mean": 2.96, "tensor": [[3.32, 0, 0], [0, 2.69, -0.65], [0, -0.12, 2.86]]}]}, "ground_state": {"method": "r²SCAN", "program": "dft", "energy_above_hull_meV_per_atom": 27, "magnetic_order": "none"}, "notes_on_the_results": {"notes": ["Where the gap without exact exchange is narrow or closed, as it is here, HSE06's electronic permittivity can be far off.", "The remaining notes are on the crystal's structure and ground state.", "In r²SCAN, a gap as narrow as this crystal's is often half the real one, or less."]}, "run_times": {"this_property": ["HSE06 single point (6 atoms, 72 k-points): 18 s on 16 vCPUs (Intel Xeon).", "HSE06 DFPT permittivity and Born charges with their ground state (6 atoms, 72 k-points, 768-point k-mesh for the field's response in a reduced basis, 1,600-point k-mesh for the sum of the electric susceptibility, 24-point k-mesh for the exact exchange in that response): 12 min on 32 vCPUs (Intel Xeon).", "Together these used 6.7 vCPU-hours."]}}